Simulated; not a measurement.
{"formula": "La8SnBi5", "space_group": "I-4", "property": "electric field gradients and quadrupole couplings", "method": {"name": "r²SCAN+rVV10", "program": "dft", "known_error": "In our tests on 74 crystals, none a known magnet or with a U, 83 quadrupole couplings lay typically 10% from the measured ones, but small ones can be far off, and in four salts with nearly degenerate d orbitals Fe's Mössbauer splittings were mostly 1.6 to 3 times too large."}, "notes": ["The gradients are for atoms at rest. Vzz is the tensor's principal value of largest size. A coupling is the size of eQVzz/h, for the isotope's tabulated quadrupole moment Q (Stone, IAEA, INDC(NDS)-0833, 2021, and for Bi arXiv:2503.19488). A site's number counts its element's sites in the structure's order. The gradients are calculated with harder PAW data than usual, which can change the gradients at elements other than Bi by about a tenth.", "Spin–orbit coupling is left out, which can move the gradients at and beside Sn and Bi. In our tests it moved some heavy elements' by next to nothing, and Bi's in Bi₂Se₃ by over half.", "The gradients are those of the magnetic state, whose order, uneven filling of the orbitals or slight distortion can give a site a gradient or an asymmetry that the structure's symmetry forbids. Where it makes a site's atoms differ, the largest is given. An NQR line leaves out the hyperfine field of that order, which would split it."], "caution": "Some of these results are doubtful; see the notes after them.", "structure": {"cell": {"a": 9.84, "c": 9.865}, "sites": [["La", "8g", 0.0693, 0.178, 0.3015], ["La", "8g", 0.0704, 0.3155, 0.9465], ["Sn", "2a", 0, 0, 0], ["Bi", "2c", 0, 0.5, 0.25], ["Bi", "8g", 0.1234, 0.2509, 0.6237]], "relaxed_in": "r²SCAN+rVV10", "starting_structure": "a calculated one from the Alexandria database"}, "values": {"sites": {"La1": {"Vzz_1e21_V_per_m2": -4.28, "asymmetry": 0.66, "isotope": "139La", "quadrupole_coupling_size_MHz": 21.3, "highest_NQR_line_MHz": 4.36}, "La2": {"Vzz_1e21_V_per_m2": -3.41, "asymmetry": 0.38, "isotope": "139La", "quadrupole_coupling_size_MHz": 17.0, "highest_NQR_line_MHz": 3.58}, "Sn": {"Vzz_1e21_V_per_m2": 5.02, "asymmetry": 0.0}, "Bi1": {"Vzz_1e21_V_per_m2": 15.7, "asymmetry": 0.0, "Vzz_axis": "along c", "isotope": "209Bi", "quadrupole_coupling_size_MHz": 160, "highest_NQR_line_MHz": 26.7}, "Bi2": {"Vzz_1e21_V_per_m2": 16.3, "asymmetry": 0.23, "Vzz_axis": "at right angles to c", "isotope": "209Bi", "quadrupole_coupling_size_MHz": 167, "highest_NQR_line_MHz": 27.7}}}, "ground_state": {"method": "r²SCAN+rVV10", "program": "dft", "energy_above_hull_meV_per_atom": 11, "magnetic_order": "ferromagnetic"}, "notes_on_the_results": {"notes": ["By Löwdin's projections, Bi1's p orbital along the axis of Vzz holds 1.26 electrons, and the two across it 1.26 each on average; Bi2's p orbital along the axis of Vzz holds 1.25 electrons, and the two across it 1.26 each on average. These counts move charge from anions to cations, so they compare only between sites with like neighbours, and to about 0.03 electron. In our tests an imbalance of under 0.2 electron followed the gradient poorly.", "At La1, La2 and Sn, a coarser mesh of k-points may change the gradient by up to a quarter, or by 0.04 × 10²¹ V/m² where it is small.", "The remaining notes are on the crystal's structure and ground state.", "DFT often gives a metal weak moments that the real one lacks, so this one's may not be real."]}, "run_times": {"this_property": ["r²SCAN+rVV10 single point with electric field gradients, 2 runs (14 atoms, spin-polarised, 800 eV cutoff): 3.7 min (192 k-points) and 11 min (500 k-points) on 16 vCPUs (AMD EPYC).", "r²SCAN+rVV10 single point, 2 runs (14 atoms, 192 k-points, spin-polarised): 99 s to 2.5 min each on 16 vCPUs (AMD EPYC).", "Together these used 5.1 vCPU-hours."]}}